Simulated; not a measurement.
{"step": "CH3N(CH2)CH2CH2N(CH3)CH3* → CH3N(CH2)CH2CHN(CH3)CH3* + H*", "face": "CoSi(100)", "about": "Part of a network of reactions for the thermal atomic layer deposition of CoSi on itself. The slab was cut from the crystal at rev-vdW-DF2's lattice (a = 4.419 Å), and is 7.5 Å thick, with its lowest 50% of atoms held and Co and Si outermost. In rev-vdW-DF2 it had the lowest surface energy, by only 1 to 3%, of 29 endings of 6 low-index faces that aren't polar, each in its smallest cell, at chemical potentials midway between those of the film's equilibria with its two neighbouring solids. In rev-vdW-DF2's tests of this slab with Cl, CO and an adatom, a finer k-mesh than the energies' moved an energy of adsorption by up to 0.008 eV (0.5%), a wider cell (where the site was the same) by 0.005 eV (0.3%), and more held layers by 0.01 eV (0.7%), where the percentages are of those energies' mean size. The clean slab has no moment in rev-vdW-DF2, but r²SCAN+rVV10 has a magnetic state that is 20 meV an atom lower, which isn't used.", "method": "Plane-wave PAW DFT in our DFT code. rev-vdW-DF2 made the structures and vibrations, from starts that learned potentials proposed, and r²SCAN+rVV10, optB88-vdW and RPBE are single points on those structures. optB88-vdW is close kin to rev-vdW-DF2, so their agreement shows little, and RPBE has no dispersion, so it binds large fragments too weakly. A star marks what is adsorbed. Each fragment is alone in its cell on a clean face, where a film that grows is crowded and rough. Energies are electronic, with no zero-point energy unless they say so. The slab is Co48Si48, with its lowest 48 atoms held, in a cell of 1.17 nm² by 25 Å, with a dipole correction. Its k-mesh is 2×2 shifted for structures and 3×3 for energies, which are extrapolated from a Gaussian smearing of 0.2 eV. Each energy had a search for lower electronic states. rev-vdW-DF2's also tested for a magnet, and the other methods have spin only where it found one. Wavenumbers are with the slab held still, so by the reduced mass the stretch of a bond to one of its atoms is too low, by up to about half where that atom is much the lighter. Reactants and products are each at their lowest found, and apart, from runs that aren't among those timed here. Atoms count as bonded within 1.22 times the sum of their covalent radii plus 0.1 Å, and hollows of different stacking aren't told apart.", "search": "The learned potential PET-MAD began 18 scans and 40 guesses with the bonds half made, and refined the lowest, which it also tried at 24 other places. Another learned potential climbed from 32 copies of the lowest tops. DFT tried 4 of the lowest paths, and a lower one may exist. Moves between sites and conformers are taken to be faster than the step. One calculator jumped between all these structures, which is the likely cause of any warning on its trajectory's energy.", "known_errors": ["Against 15 barriers of small molecules on Ru, Rh, Ir and NiAl, derived from measurements (three are those of functionals that match molecular beams, one of them RPBE), the mean absolute error was 0.41 eV (46% of the mean size) in rev-vdW-DF2, 0.50 (55%) in r²SCAN+rVV10, 0.35 (39%) in optB88-vdW and 0.16 (18%) in RPBE. On average rev-vdW-DF2 put the 7 from the gas 0.56 eV (77%) too low, the 5 splittings on the surface 0.29 eV (31%) too low and the 3 recombinations 0.28 eV (22%) too high. In rev-vdW-DF2, 29 differences between them of over 0.2 eV (0.87 on average) were 58% off, and 86% had the right sign. So rev-vdW-DF2 missed our pass mark (0.2 eV and 25%, with differences under 50% off and 85% right in sign). RPBE met it. Trends between faces are barely tested. No measured case had a halogen, a precursor or a large ligand, or was on Mo or a silicide.", "A random 162 steps were searched again on PET-MAD alone, about three times as hard and from another seed. In rev-vdW-DF2 its top was over 0.1 eV lower (about 14% of a typical barrier) in 24, and that much higher in 11. Only 10 of the lower ones were converged saddles that lead to the products, and those were at most 0.5 eV lower.", "As a test of the program alone, VASP made r²SCAN+rVV10 single points on the same structures for 1099 steps of smaller fragments without spin. Its barriers differed from our DFT code's by a mean 0.004 eV (0.6% of their mean size), and by at most 0.03."], "outcome": "The top is a saddle that was converged on DFT's forces, with a negative curvature along its mode. DFT relaxations from its two sides gave the structures before and after it. Those could stop at 0.05 eV/Å, so either may be a shelf and no true minimum.", "top_above_the_reactants_eV": {"rev-vdW-DF2": 1.06, "r²SCAN+rVV10": 1.19, "optB88-vdW": 1.15, "RPBE": 1.03, "range": "0.16 eV, 14% of their mean size (0.13 eV without RPBE)"}, "reaction_energy_eV": {"rev-vdW-DF2": 0.13, "r²SCAN+rVV10": 0.1, "optB88-vdW": 0.22, "RPBE": 0.34, "range": "0.24 eV, 122% of their mean size (0.12 eV without RPBE)", "signs": "agree"}, "rates": {"about": "By transition-state theory, at kT/h over the highest in free energy of the top and the two sides, with no tunnelling, diffusion or count of equivalent paths. Where two fragments meet, a constant is per site, and is to be multiplied by both coverages. The adsorbate's atoms vibrate harmonically on a rigid slab, with imaginary modes and those under 50 cm⁻¹ raised to that, which understates the entropy of what is loosely bound.", "°C": [200, 300, 400], "forward": {"rev-vdW-DF2_zero_point_change_to_the_top_eV": -0.22, "rev-vdW-DF2_prefactor_over_the_top_at_300_°C_per_s": "2.4e+14", "log10_rate_constant_per_s": {"rev-vdW-DF2": [5.2, 7.0, 8.2], "r²SCAN+rVV10": [3.9, 5.8, 7.2], "optB88-vdW": [4.3, 6.2, 7.6], "RPBE": [5.6, 7.2, 8.4], "range": [1.7, 1.4, 1.2], "range_without_RPBE": [1.3, 1.2, 1.0]}}, "backward": {"rev-vdW-DF2_zero_point_change_to_the_top_eV": -0.09, "rev-vdW-DF2_prefactor_over_the_top_at_300_°C_per_s": "2.7e+14", "log10_rate_constant_per_s": {"rev-vdW-DF2": [5.2, 7.0, 8.2], "r²SCAN+rVV10": [3.6, 5.6, 7.0], "optB88-vdW": [5.3, 7.0, 8.2], "RPBE": [7.8, 9.1, 10.0], "range": [4.2, 3.5, 3.0], "range_without_RPBE": [1.7, 1.4, 1.2]}}}, "in_rev-vdW-DF2": {"apart": {"CH3N(CH2)CH2CH2N(CH3)CH3*": "C to 1 Si; N to 1 Co (×2)", "CH3N(CH2)CH2CHN(CH3)CH3*": "C to 1 Co; N to 1 Co (×2); C to 1 Si", "H*": "H to 1 Co and 1 Si"}, "along_the_path": {"before": {"eV_against_the_top_on_the_structures_mesh": -0.77, "parting_C12–H14_Å": 1.16, "bonded": "C to 1 Co; N to 1 Si; H to 1 Co"}, "top": {"eV_against_the_top_on_the_structures_mesh": 0.0, "parting_C12–H14_Å": 1.67, "bonded": "C to 1 Co; N to 1 Si; H to 1 Co"}, "after": {"eV_against_the_top_on_the_structures_mesh": -0.22, "parting_C12–H14_Å": 2.2, "bonded": "C to 1 Co (×2); N to 1 Si; H to 1 Co and 1 Si"}}, "at_the_top": {"bonds_to_the_slab_Å": {"C1–Co(s)": [1.98], "N4–Si(s)": [1.98], "H14–Co(s)": [1.49]}, "own_bonds_Å": {"C1–N4": 1.53, "N4–C5": 1.48, "N4–C9": 1.48, "C9–C12": 1.52, "C12–N15": 1.4, "N15–C16": 1.45, "N15–C20": 1.45}, "bader_charge_e": -0.42, "bader_charges_e": {"C1": 0.03, "N4": -1.14, "C5": 0.29, "C9": 0.31, "C12": 0.33, "N15": -1.03, "C16": 0.33, "C20": 0.34}, "work_function_eV": {"clean": 4.79, "with_it": 3.5}, "d_band_centre_of_the_bonded_atoms_when_clean_eV": -1.05, "largest_move_of_a_slab_atom_Å": 0.17, "wavenumbers_cm-1": "693i 52 78 99 110 126 146 169 191 205 211 240 279 318 353 386 416 431 460 507 516 578 597 777 847 910 933 1017 1023 1046 1063 1074 1087 1103 1126 1132 1155 1217 1240 1252 1318 1345 1378 1387 1393 1412 1417 1419 1423 1426 1431 1441 1447 1456 2036 2806 2842 2863 2922 2931 2944 2957 2960 2987 2997 3006 3010 3024 3030", "structure_Å": "C1 0.00 0.00 1.95; H2 -0.08 -0.96 2.48; H3 0.74 0.64 2.47; N4 -1.37 0.68 2.04; C5 -2.37 -0.17 2.72; H6 -2.36 -1.16 2.24; H7 -2.12 -0.26 3.79; H8 -3.38 0.24 2.59; C9 -1.25 2.02 2.66; H10 -0.40 2.51 2.18; H11 -1.02 1.87 3.73; C12 -2.50 2.86 2.49; H13 -3.39 2.38 2.94; H14 -3.32 2.24 1.18; N15 -2.40 4.14 3.06; C16 -1.15 4.88 3.01; H17 -0.80 5.06 1.97; H18 -0.35 4.34 3.55; H19 -1.30 5.85 3.49; C20 -3.61 4.91 3.23; H21 -3.88 5.47 2.31; H22 -4.45 4.23 3.47; H23 -3.48 5.62 4.06; Co(s) 0.54 -0.18 0.05; Si(s) -1.60 0.88 0.08; Co(s) -2.65 3.02 0.10"}}, "run_times": ["a search for a fragment's poses with the learned potential PET-MAD (119 atoms): 1,389 s on 16 vCPUs (AMD EPYC).", "a search for a step's saddles with the learned potential PET-MAD (119 atoms): 1,845 s on 16 vCPUs (AMD EPYC).", "rev-vdW-DF2 search for a saddle and its ends in our DFT code, with the learned potential PET-MAD choosing the steps, 2 runs (119 atoms): 604 to 1,331 s each on 16 vCPUs (AMD EPYC).", "rev-vdW-DF2 relaxation of a slab in our DFT code (96 atoms): 26 s on 16 vCPUs (AMD EPYC).", "rev-vdW-DF2 single point on a slab in our DFT code, with a search for lower electronic states, 3 runs (96 to 119 atoms): 18 to 940 s each on 16 vCPUs (AMD EPYC).", "r²SCAN+rVV10 single point on a slab in our DFT code, with a search for lower electronic states, 2 runs (96 to 119 atoms): 173 to 235 s each on 16 vCPUs (AMD EPYC).", "optB88-vdW single point on a slab in our DFT code, with a search for lower electronic states, 2 runs (96 to 119 atoms): 42 to 63 s each on 16 vCPUs (AMD EPYC).", "RPBE single point on a slab in our DFT code, with a search for lower electronic states, 2 runs (96 to 119 atoms): 36 to 54 s each on 16 vCPUs (AMD EPYC).", "searches for saddles and their ends with a learned potential, and not DFT (119 atoms): 22 s on one shared H100.", "rev-vdW-DF2 force constants of an adsorbate by finite differences in our DFT code, 4 runs (119 atoms): 577 to 951 s each on 16 vCPUs (AMD EPYC)."]}